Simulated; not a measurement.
{"formula": "(NH4)2OsBr6", "space_group": "I4/mmm", "property": "magnetic ground state among collinear orders", "method": {"name": "r²SCAN+rVV10", "program": "dft", "known_error": "On insulators without a U in our tests, it told rightly whether a magnet has a net moment or is an antiferromagnet in 124 of 135, missed measured ordered moments by 0.4 μB on average, and gave an order to 9 of 22 that really have none. Its competing phases and elements may have used any of our builds. Put on one zero, their energies agreed within 0.13 meV per atom in nine of ten, but about one magnetic run in fifty ended in another state."}, "notes": ["The moments are spins alone, and a site's is that within a sphere whose radius is about 0.4 of its atom's shortest bond. That holds only a third to three quarters of a 4d or 5d ion's spin.", "A label such as Br1 counts that element's sites, in the structure's order.", "The values with spin–orbit coupling rest on a further run, with no atom moved and the spins started along c. All the others leave it out.", "Without a U, the gap in r²SCAN+rVV10 of a compound with moments on an open d shell can be several times too narrow.", "With spin–orbit coupling a gap in r²SCAN+rVV10 is usually too narrow, so it needn't be nearer the real one than the gap without.", "The magnetic orders were compared without spin–orbit coupling, which is strong on Os, and can change which is lowest."], "caution": "Some of these results are doubtful; see the notes after them.", "structure": {"cell": {"a": 7.435, "c": 9.803}, "sites": [["N", "4d", 0, 0.5, 0.25], ["H", "16n", 0, 0.3878, 0.3109], ["Os", "2a", 0, 0, 0], ["Br", "4e", 0, 0, 0.2507], ["Br", "8h", 0.2383, 0.2383, 0]], "relaxed_in": "r²SCAN+rVV10", "starting_structure": "a calculated one, made by putting other elements into a structure from the Materials Project or the Crystallography Open Database and relaxing it with the learned potential PET-OMat"}, "values": {"magnetic_order": "antiferromagnetic", "kind_of_order_is_decided_in_this_method": false, "net_moment_μB_per_formula_unit": 0.0, "site_moments_μB": {"Os": [1.24, -1.24], "Br1": [0.06, -0.06]}, "with_spin_orbit": {"sizes_of_spin_moments_μB": {"Os": 1.08}}, "without_it_on_the_same_k_points": {"sizes_of_spin_moments_μB": {"Os": 1.24}}, "list_of_orders": [{"order": "the ground state's order (spins opposed in 2/3 of the Os–Os pairs at 7.24 Å)", "energy_meV_per_magnetic_atom": -11.6}, {"order": "spins opposed in half of the Os–Os pairs at 7.24 Å", "energy_meV_per_magnetic_atom": -0.3}, {"order": "parallel spins", "energy_meV_per_magnetic_atom": 0}, {"order": "no moments", "energy_meV_per_magnetic_atom": 406}]}, "ground_state": {"method": "r²SCAN+rVV10", "program": "dft", "energy_above_hull_meV_per_atom": 0}, "notes_on_the_results": {"notes": ["By their coarse meshes of k-points, the list's energies can be several meV off.", "The crystal's relaxation began in space group Fm-3m with 17 atoms in the primitive cell, and didn't keep that symmetry.", "The magnetic order is undecided, since the states that were compared may fill their orbitals differently. The values are for the one that ends lowest. Spins are opposed in all of the Os–Os pairs at 7.19 Å and in none at 7.43 Å. The spins form alternating (001) layers, 4.9 Å apart. In the usual cubic axes of the undistorted crystal, they are (100) layers. With its spins parallel, the net moment is 2.00 μB per formula unit, which counts the spin outside the spheres too.", "This is the lowest state found from eight collinear starts. The list's distances and energies, per Os, are from rougher runs with fewer k-points, on the structure to which parallel spins first relaxed. With the two compared states relaxed and with the full k-points, this state lies 32 meV per Os below parallel spins.", "This order ends lower than in the list, after a relaxation that strains the crystal by up to 4.4% and shifts atoms by up to 0.08 Å.", "The starting structure's symmetry leaves electrons in a partly filled degenerate level, which this order's lower symmetry splits. Parallel spins weren't found with it split alike, so the difference between the two isn't a coupling of spins alone."]}}